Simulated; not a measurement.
{"formula": "C11H16O2", "space_group": "P2_1", "property": "electric field gradients and quadrupole couplings", "method": {"name": "r²SCAN+rVV10", "program": "dft", "known_error": "In our tests on 74 crystals, 83 quadrupole couplings of various elements lay typically 10% from the measured ones, and within 25% four times in five, though small ones can be far off."}, "notes": ["The gradients are for atoms at rest. Vzz is the tensor's principal value of largest size. A coupling is the size of eQVzz/h, for the isotope's tabulated quadrupole moment Q (Stone, IAEA, INDC(NDS)-0833, 2021). A site's number counts its element's sites in the structure's order.", "Our tests had no ²H. Where water or a CH₃, NH₃ or NH₄ group turns, a measured coupling is an average, and can be far smaller.", "The remaining notes are on the crystal's structure and ground state.", "In a crystal of molecules, the gap in r²SCAN+rVV10 was typically 35 to 45% narrower than by G₀W₀ in our tests."], "caution": "Some of these results are doubtful; see the notes after them.", "values": {"sites": {"C1": {"Vzz_1e21_V_per_m2": 1.19, "asymmetry": 0.48}, "C2": {"Vzz_1e21_V_per_m2": -1.11, "asymmetry": 0.94}, "C3": {"Vzz_1e21_V_per_m2": -0.95, "asymmetry": 0.74}, "C4": {"Vzz_1e21_V_per_m2": -0.68, "asymmetry": 0.18}, "C5": {"Vzz_1e21_V_per_m2": 5.25, "asymmetry": 0.18}, "C6": {"Vzz_1e21_V_per_m2": 5.61, "asymmetry": 0.16}, "C7": {"Vzz_1e21_V_per_m2": 3.7, "asymmetry": 0.27}, "C8": {"Vzz_1e21_V_per_m2": 2.2, "asymmetry": 0.52}, "C9": {"Vzz_1e21_V_per_m2": -0.61, "asymmetry": 0.7}, "C10": {"Vzz_1e21_V_per_m2": -0.76, "asymmetry": 0.42}, "C11": {"Vzz_1e21_V_per_m2": 0.88, "asymmetry": 0.66}, "H1": {"Vzz_1e21_V_per_m2": 2.71, "asymmetry": 0.01, "isotope": "2H", "quadrupole_coupling_size_MHz": 0.187, "highest_NQR_line_MHz": 0.141}, "H2": {"Vzz_1e21_V_per_m2": 2.64, "asymmetry": 0.02, "isotope": "2H", "quadrupole_coupling_size_MHz": 0.183, "highest_NQR_line_MHz": 0.138}, "H3": {"Vzz_1e21_V_per_m2": 2.81, "asymmetry": 0.03, "isotope": "2H", "quadrupole_coupling_size_MHz": 0.194, "highest_NQR_line_MHz": 0.147}, "H4": {"Vzz_1e21_V_per_m2": 2.77, "asymmetry": 0.01, "isotope": "2H", "quadrupole_coupling_size_MHz": 0.191, "highest_NQR_line_MHz": 0.144}, "H5": {"Vzz_1e21_V_per_m2": 2.7, "asymmetry": 0.02, "isotope": "2H", "quadrupole_coupling_size_MHz": 0.186, "highest_NQR_line_MHz": 0.141}, "H6": {"Vzz_1e21_V_per_m2": 2.72, "asymmetry": 0.04, "isotope": "2H", "quadrupole_coupling_size_MHz": 0.188, "highest_NQR_line_MHz": 0.143}, "H7": {"Vzz_1e21_V_per_m2": 2.82, "asymmetry": 0.04, "isotope": "2H", "quadrupole_coupling_size_MHz": 0.195, "highest_NQR_line_MHz": 0.148}, "H8": {"Vzz_1e21_V_per_m2": 2.8, "asymmetry": 0.02, "isotope": "2H", "quadrupole_coupling_size_MHz": 0.193, "highest_NQR_line_MHz": 0.146}, "H9": {"Vzz_1e21_V_per_m2": 2.76, "asymmetry": 0.03, "isotope": "2H", "quadrupole_coupling_size_MHz": 0.191, "highest_NQR_line_MHz": 0.144}, "H10": {"Vzz_1e21_V_per_m2": 2.8, "asymmetry": 0.03, "isotope": "2H", "quadrupole_coupling_size_MHz": 0.193, "highest_NQR_line_MHz": 0.146}, "H11": {"Vzz_1e21_V_per_m2": 2.7, "asymmetry": 0.04, "isotope": "2H", "quadrupole_coupling_size_MHz": 0.187, "highest_NQR_line_MHz": 0.142}, "H12": {"Vzz_1e21_V_per_m2": 2.75, "asymmetry": 0.02, "isotope": "2H", "quadrupole_coupling_size_MHz": 0.19, "highest_NQR_line_MHz": 0.144}, "H13": {"Vzz_1e21_V_per_m2": 2.79, "asymmetry": 0.07, "isotope": "2H", "quadrupole_coupling_size_MHz": 0.193, "highest_NQR_line_MHz": 0.148}, "H14": {"Vzz_1e21_V_per_m2": 2.66, "asymmetry": 0.03, "isotope": "2H", "quadrupole_coupling_size_MHz": 0.184, "highest_NQR_line_MHz": 0.139}, "H15": {"Vzz_1e21_V_per_m2": 2.8, "asymmetry": 0.07, "isotope": "2H", "quadrupole_coupling_size_MHz": 0.193, "highest_NQR_line_MHz": 0.148}, "H16": {"Vzz_1e21_V_per_m2": 2.75, "asymmetry": 0.04, "isotope": "2H", "quadrupole_coupling_size_MHz": 0.19, "highest_NQR_line_MHz": 0.145}, "O1": {"Vzz_1e21_V_per_m2": -18.3, "asymmetry": 0.27, "Vzz_axis": "at 90° to its shortest bond (to C)", "isotope": "17O", "quadrupole_coupling_size_MHz": 11.4, "highest_NQR_line_MHz": 3.36}, "O2": {"Vzz_1e21_V_per_m2": -18.1, "asymmetry": 0.34, "Vzz_axis": "at 89° to its shortest bond (to C)", "isotope": "17O", "quadrupole_coupling_size_MHz": 11.2, "highest_NQR_line_MHz": 3.29}}}, "structure": {"cell": {"a": 5.294, "b": 7.099, "c": 12.258, "beta": 91.19}, "sites": [["C", "2a", 0.0282, 0, 0.1108], ["C", "2a", 0.071, 0.2342, 0.4202], ["C", "2a", 0.1297, 0.0374, 0.3731], ["C", "2a", 0.194, 0.1433, 0.1733], ["C", "2a", 0.2768, 0.549, 0.2753], ["C", "2a", 0.2964, 0.0446, 0.2748], ["C", "2a", 0.3095, 0.3426, 0.4403], ["C", "2a", 0.4031, 0.4767, 0.3759], ["C", "2a", 0.401, 0.2177, 0.1], ["C", "2a", 0.4416, 0.555, 0.1765], ["C", "2a", 0.4267, 0.8683, 0.8499], ["H", "2a", 0.0255, 0.7109, 0.503], ["H", "2a", 0.0493, 0.4687, 0.6493], ["H", "2a", 0.0456, 0.566, 0.9639], ["H", "2a", 0.0577, 0.8106, 0.6343], ["H", "2a", 0.0709, 0.2582, 0.1984], ["H", "2a", 0.1301, 0.4512, 0.8413], ["H", "2a", 0.1411, 0.8781, 0.0878], ["H", "2a", 0.227, 0.951, 0.4343], ["H", "2a", 0.2754, 0.8993, 0.9066], ["H", "2a", 0.3271, 0.6043, 0.1071], ["H", "2a", 0.3103, 0.2732, 0.0254], ["H", "2a", 0.3342, 0.8132, 0.776], ["H", "2a", 0.4267, 0.2951, 0.5089], ["H", "2a", 0.4122, 0.1607, 0.8059], ["H", "2a", 0.4046, 0.0268, 0.61], ["H", "2a", 0.4839, 0.5977, 0.9248], ["O", "2a", 0.0561, 0.6005, 0.2729], ["O", "2a", 0.5028, 0.9684, 0.2761]], "relaxed_in": "r²SCAN+rVV10", "starting_structure": "a measured one from the Crystallography Open Database"}, "ground_state": {"method": "r²SCAN+rVV10", "program": "dft", "energy_above_hull_meV_per_atom": 150, "magnetic_order": "none"}, "notes_on_the_results": {"notes": ["By Löwdin's projections, O1's p orbital along the axis of Vzz holds 1.86 electrons, and the two across it 1.44 each on average; O2's p orbital along the axis of Vzz holds 1.86 electrons, and the two across it 1.44 each on average. These counts move charge from anions to cations, so they compare only between sites with like neighbours, and to about 0.03 electron. In our tests such counts followed large changes of a gradient, but not always those of about 10%.", "Where the asymmetry is near 1, Vzz's sign and axis say little.", "The remaining notes are on the crystal's structure and ground state.", "Its volume ends 6% smaller than in the measured structure from which it began. The calculation leaves out thermal and zero-point expansion."]}, "run_times": {"this_property": ["r²SCAN+rVV10 single point with electric field gradients (58 atoms, 96 k-points): 20 s on 16 vCPUs (Intel Xeon).", "r²SCAN+rVV10 single point (58 atoms, 96 k-points): 33 s on 16 vCPUs (Intel Xeon).", "Together these used 14 vCPU-minutes."]}}